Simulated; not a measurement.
{"material": "ZrO2 with Ce on 6.25% of the cation sites, as a (111) film at -2% biaxial strain", "wanted": "its permittivity, stiffness and piezoelectric constants", "series": ["Fluorite oxides with 2 Ce on cation sites, in a cell of 32 formula units, as a (111) film at -2% strain: the host changes", "ZrO2 with 2 X on cation sites, in a cell of 32 formula units, as a (111) film at -2% strain: the element X changes", "ZrO2 with 2 Ce on cation sites, in a cell of 32 formula units, as a (111) film: the strain changes", "ZrO2 with n Ce on cation sites, in a cell of 32 formula units, as a (111) film at -2% strain: the number n changes"], "method": "Plane-wave PAW DFT in our DFT code, at 0 K, in a neutral periodic cell of 32 formula units, Zr30Ce2O64, with a smooth cutoff centred at 570 eV (510 in HSE06). Structures were searched with the learned potential PET-MAD, and relaxed on the forces of r²SCAN+rVV10. The cations are in one fixed quasi-random arrangement. The search for the tetragonal phase leans against forms in which Hf and Zr lose their eighth bond, so such a form can lie lower. The film is a bulk cell with no surfaces, whose plane is held at this strain from the same composition's stress-free polar phase (positive is tensile). It can stretch and shear out of that plane. The other phases are clamped to that plane, each in the lowest of the orientations that fit it best. One that wasn't found may last in an orientation that fits less well. Values in r²SCAN, PBEsol and LDA are each relaxed again in that functional, on its own lattice. Gaps are between the last filled and the first empty level on four k-points that include Γ, after a search for lower electronic states, and HSE06's are on the r²SCAN+rVV10 structures. Optical permittivities and Born charges are by perturbation theory, on k-points that our DFT code refines. The ions' harmonic response, the stiffness and the Berry phases are by finite differences on the k-point (¼, ¼, ¼).", "definitions": "Permittivities are relative and at fixed strain, stiffnesses are at fixed field, and piezoelectric constants are the proper ones. All are those of one domain, with no part from moving walls, hopping defects or a change of phase. Axes 1, 2 and 3 are x, y and z, which lie along or near each cell's a, b and c. In the polar phase a is the long axis, and c points along the polarisation as counted from the fluorite structure. The tetragonal phase has a cell like the fluorite's, and its fourfold axis is that of its largest shift, which is usually a. d33f is along the normal of the film, with the plane across it clamped. A mean is a third of the trace. Stiffnesses are the slopes of the stress in the strained state, and C13 is that of σ3. The effective polar frequency is that at which one vibration with all the Born charges' strength would give the ions' part of the permittivity. The shifts are means along axis 3, for a field or a strain along it, and linearity is tested only there. Coordinations are Hoppe's effective ones.", "known_errors": ["Mean errors of r²SCAN+rVV10 against measurements at room temperature, with marks that were set beforehand: monoclinic and polar fluorites' static permittivity, 17% on 4 values (mark 25%); bulk yttria-stabilised zirconia's static permittivity, 21% on 4 values (mark 20%) and 44% on 1 change with doping, which misses; doped tetragonal and cubic films' static permittivity, 41% on 6 values (mark 25%), which misses; yttria-stabilised zirconia's optical permittivity, 9% on 1 value (mark 10%).", "For HfO2 and its alloys alone, the sizes were off by these amounts: static permittivity −31 to +145% (8 values).", "For ZrO2 and its alloys alone, the sizes were off by these amounts: static permittivity −11 to +27% (6 values); optical permittivity +9% (1 value).", "Laboratories differ by up to about half on these permittivities. Stiffnesses, piezoelectric constants, strained films and uncompensated vacancies weren't checked against measurements.", "Against denser k-meshes, in one or two doped cells, the semilocal permittivities, stiffnesses and e33 moved by 0.2% at most, and the shears' e by under 2%, but the one k-point splits tetragonal HfO2's two equal principal values by up to 6%.", "In 16 polar cells VASP, along our DFT code's patterns of shifts, differed on average by 2.9% in the ions' part of ε33, 3.7% in e33 and 0.6% in C33.", "In 3 doped hafnias, the standard deviation between two or three quasi-random arrangements was 0 to 2% in the monoclinic phase's mean static permittivity, 1 to 5% in the polar one's, 18 to 39% in the tetragonal one's and 7 to 43% in e33.", "In 5 doped zirconias, the standard deviation between two or three quasi-random arrangements was 0 to 1% in the monoclinic phase's mean static permittivity, 1 to 10% in the polar one's, 2 to 7% in the tetragonal one's and 3 to 32% in e33."], "doubts": ["Some of these results are doubtful; see the notes after them."], "phases": {"polar orthorhombic (Pca2₁)": {"mean_static_permittivity": {"r²SCAN+rVV10": 25.4, "r²SCAN": 26.2, "PBEsol": 26.9, "LDA": 25.3}, "static_permittivity_normal_to_the_film": {"r²SCAN+rVV10": 26.6, "r²SCAN": 27.6, "PBEsol": 28.1, "LDA": 26.2}, "static_permittivity_11_22_33": {"r²SCAN+rVV10": [21.4, 26.2, 28.7], "r²SCAN": [21.9, 27.2, 29.5], "PBEsol": [22.6, 28.2, 29.7], "LDA": [21.3, 26.4, 28.3]}, "mean_optical_permittivity": {"r²SCAN+rVV10": 5.19, "r²SCAN": 5.17, "PBEsol": 5.68, "LDA": 5.66}, "e33_C_per_m2": {"r²SCAN+rVV10": -2.3, "r²SCAN": -2.0, "PBEsol": -2.17, "LDA": -2.54}, "e31_C_per_m2": {"r²SCAN+rVV10": -1.26, "r²SCAN": -1.44, "PBEsol": -1.13, "LDA": -0.86}, "e32_C_per_m2": {"r²SCAN+rVV10": -2.07, "r²SCAN": -2.02, "PBEsol": -1.94, "LDA": -1.93}, "e15_C_per_m2": {"r²SCAN+rVV10": -0.12, "r²SCAN": -0.15, "PBEsol": -0.11, "LDA": -0.05}, "e24_C_per_m2": {"r²SCAN+rVV10": 0.78, "r²SCAN": 0.8, "PBEsol": 0.84, "LDA": 0.85}, "d33f_pm_per_V": {"r²SCAN+rVV10": -4.53, "r²SCAN": -4.93, "PBEsol": -4.42, "LDA": -4.0}, "C11_C22_C33_GPa": {"r²SCAN+rVV10": [407, 394, 370], "r²SCAN": [389, 395, 382], "PBEsol": [393, 384, 363], "LDA": [425, 401, 367]}, "C23_C13_C12_GPa": {"r²SCAN+rVV10": [135, 133, 173], "r²SCAN": [137, 128, 162], "PBEsol": [136, 135, 170], "LDA": [143, 152, 190]}, "C44_C55_C66_GPa": {"r²SCAN+rVV10": [87, 92, 127], "r²SCAN": [85, 85, 122], "PBEsol": [80, 85, 121], "LDA": [85, 93, 130]}, "gap_eV": {"r²SCAN+rVV10": 2.45, "r²SCAN": 2.4, "PBEsol": 2.16, "LDA": 2.22, "HSE06": 4.07}, "lattice_constants_A": {"r²SCAN+rVV10": [5.237, 5.058, 5.086], "r²SCAN": [5.253, 5.068, 5.101], "PBEsol": [5.222, 5.048, 5.075], "LDA": [5.178, 5.014, 5.036]}, "what_explains_them_in_r²SCAN+rVV10": {"angles_deg": [88.3, 88.6, 88.6], "volume_per_cation_site_A3": 33.64, "density_g_per_cm3": 6.233, "by_element": {"Ce": {"coordination": 6.8, "bond_A": 2.255, "bader_charge_e": 2.41, "mean_born_charge_e": 5.57, "shift_against_O_pm_per_MV_per_cm": 1.22, "shift_against_O_pm_per_percent_of_strain": -2.13}, "Zr": {"coordination": 6.8, "bond_A": 2.135, "bader_charge_e": 2.69, "mean_born_charge_e": 5.41, "shift_against_O_pm_per_MV_per_cm": 0.95, "shift_against_O_pm_per_percent_of_strain": -1.5}, "O": {"coordination": 3.4, "bond_A": 2.139, "bader_charge_e": -1.33, "mean_born_charge_e": -2.71}}, "mean_stress_in_the_plane_GPa": -7.8, "anions'_mean_polar_shift_A": 0.288, "effective_polar_frequency_per_cm": 308, "ions'_part_of_the_permittivity_33": {"linear": 23.6, "between fields of ±1 MV/cm": 23.6}, "with_the_ions_clamped": {"e33_C_per_m2": 0.67, "C33_GPa": 438}, "ions'_part_of_e33_C_per_m2": {"linear": -2.97, "between strains of ±0.5%": -2.97}}}, "tetragonal (P4₂/nmc)": {"orientation": "It has its fourfold axis at about 55° to the film's normal.", "mean_static_permittivity": {"r²SCAN+rVV10": 45.6, "r²SCAN": 23.5, "PBEsol": 48.5, "LDA": 37.9}, "static_permittivity_normal_to_the_film": {"r²SCAN+rVV10": 62.2, "r²SCAN": 20.6, "PBEsol": 66.2, "LDA": 47.2}, "static_permittivity's_principal_values": {"r²SCAN+rVV10": [19.2, 39.0, 78.6], "r²SCAN": [16.6, 21.5, 32.5], "PBEsol": [20.8, 41.5, 83.1], "LDA": [21.9, 35.3, 56.5]}, "mean_optical_permittivity": {"r²SCAN+rVV10": 5.22, "r²SCAN": 4.98, "PBEsol": 5.73, "LDA": 5.76}, "gap_eV": {"r²SCAN+rVV10": 2.78, "r²SCAN": 2.63, "PBEsol": 2.49, "LDA": 2.59, "HSE06": 4.28}, "lattice_constants_A": {"r²SCAN+rVV10": [5.222, 5.085, 5.09], "r²SCAN": [5.306, 5.17, 5.176], "PBEsol": [5.198, 5.072, 5.077], "LDA": [5.121, 5.03, 5.036]}, "share_of_Hf_and_Zr_with_eight_bonds_of_those_that_vacancies_allow": {"r²SCAN+rVV10": 1.0, "r²SCAN": 0.13, "PBEsol": 1.0, "LDA": 1.0}, "what_explains_them_in_r²SCAN+rVV10": {"angles_deg": [88.0, 88.7, 88.5], "volume_per_cation_site_A3": 33.75, "density_g_per_cm3": 6.213, "by_element": {"Ce": {"coordination": 7.6, "bond_A": 2.289, "bader_charge_e": 2.42, "mean_born_charge_e": 5.41, "shift_against_O_pm_per_MV_per_cm": 1.46}, "Zr": {"coordination": 6.7, "bond_A": 2.15, "bader_charge_e": 2.69, "mean_born_charge_e": 5.47, "shift_against_O_pm_per_MV_per_cm": 2.17}, "O": {"coordination": 3.3, "bond_A": 2.157, "bader_charge_e": -1.34, "mean_born_charge_e": -2.73}}, "mean_stress_in_the_plane_GPa": -3.3, "anions'_mean_tetragonal_shift_along_a_b_c_A": [0.25, 0.0, 0.04], "effective_polar_frequency_per_cm": 217, "ions'_part_of_the_permittivity_33": {"linear": 52.5, "between fields of ±1 MV/cm": 53.0}}}, "monoclinic (P2₁/c)": {"not_found": "It relaxed to a structure nearer to the tetragonal phase. It ended 0.27 Å rms from the pure tetragonal phase, with 0 atoms over 0.7 Å from its sites, and 31% of the way to the monoclinic phase."}}, "changes": {"from": "ZrO2 with Ce on 6.25% of the cation sites, as a (111) film at 0% biaxial strain", "the polar phase's static permittivity normal to the film": {"r²SCAN+rVV10": 0.1, "r²SCAN": 0.1, "PBEsol": 0.1, "LDA": 0.1, "methods_agree_on_the_sign": "too close to tell"}, "the polar phase's e33, in C/m²": {"r²SCAN+rVV10": -0.58, "r²SCAN": -0.48, "PBEsol": -0.56, "LDA": -0.7, "methods_agree_on_the_sign": "yes"}, "the polar phase's d33 with its plane clamped, in pm/V": {"r²SCAN+rVV10": -1.63, "r²SCAN": -1.79, "PBEsol": -1.74, "LDA": -1.72, "methods_agree_on_the_sign": "yes"}, "the tetragonal phase's static permittivity normal to the film, with its fourfold axis at about 55° to the film's normal": {"r²SCAN+rVV10": 13.9, "r²SCAN": -35.4, "PBEsol": 16.1, "LDA": 8.0, "methods_agree_on_the_sign": "no"}}, "r²SCAN+rVV10_structure_of_the_polar_phase": {"cell_A": [[10.472, 0.142, 0.154], [0.106, 10.113, 0.154], [0.106, 0.142, 10.17]], "fractional_positions": {"Ce": "0.9912 0.0012 0.9926; 0.7585 0.4957 0.7443", "Zr": "0.9857 0.9919 0.5000; 0.0167 0.7561 0.7497; 0.0163 0.7572 0.2499; 0.9860 0.4914 0.0018; 0.9884 0.4924 0.4956; 0.0162 0.2604 0.7490; 0.0159 0.2600 0.2553; 0.7615 0.9885 0.7462; 0.7658 0.9885 0.2511; 0.7344 0.7624 0.0047; 0.7335 0.7612 0.4982; 0.7650 0.4903 0.2488; 0.7319 0.2605 0.0006; 0.7332 0.2547 0.4963; 0.4844 0.9938 0.0018; 0.4838 0.9912 0.4999; 0.5142 0.7599 0.7544; 0.5155 0.7581 0.2514; 0.4856 0.4936 0.0017; 0.4853 0.4905 0.5000; 0.5136 0.2541 0.7517; 0.5156 0.2572 0.2514; 0.2647 0.9881 0.7501; 0.2649 0.9893 0.2506; 0.2362 0.7552 0.0001; 0.2339 0.7579 0.5004; 0.2656 0.4886 0.7494; 0.2661 0.4900 0.2518; 0.2354 0.2626 0.0036; 0.2351 0.2570 0.4999", "O": "0.8656 0.8532 0.8717; 0.8825 0.8508 0.6229; 0.8696 0.8538 0.3753; 0.8784 0.8495 0.1277; 0.9382 0.5883 0.8198; 0.8226 0.5911 0.5531; 0.9370 0.5843 0.3098; 0.8145 0.5872 0.0652; 0.8735 0.3460 0.8785; 0.8849 0.3513 0.6192; 0.8672 0.3552 0.3749; 0.8830 0.3549 0.1265; 0.9281 0.0871 0.7966; 0.8118 0.0827 0.5603; 0.9339 0.0875 0.3158; 0.8113 0.0920 0.0726; 0.6153 0.8975 0.8755; 0.6305 0.8907 0.6248; 0.6168 0.8927 0.3749; 0.6319 0.8965 0.1267; 0.6815 0.6695 0.8283; 0.5735 0.6499 0.5795; 0.6847 0.6606 0.3196; 0.5653 0.6600 0.0719; 0.6096 0.3863 0.8775; 0.6277 0.3834 0.6192; 0.6170 0.3929 0.3720; 0.6330 0.3947 0.1248; 0.6826 0.1582 0.8195; 0.5643 0.1537 0.5700; 0.6830 0.1589 0.3189; 0.5627 0.1606 0.0696; 0.3685 0.8545 0.8760; 0.3828 0.8516 0.6243; 0.3675 0.8539 0.3754; 0.3850 0.8543 0.1246; 0.4349 0.5873 0.8197; 0.3188 0.5886 0.5691; 0.4339 0.5883 0.3193; 0.3172 0.5880 0.0717; 0.3661 0.3538 0.8743; 0.3824 0.3518 0.6238; 0.3689 0.3542 0.3754; 0.3833 0.3541 0.1249; 0.4282 0.0876 0.8184; 0.3152 0.0877 0.5717; 0.4327 0.0875 0.3186; 0.3139 0.0890 0.0704; 0.1226 0.8840 0.8684; 0.1332 0.8934 0.6230; 0.1167 0.8924 0.3738; 0.1398 0.8873 0.1272; 0.1867 0.6561 0.8194; 0.0676 0.6571 0.5702; 0.1837 0.6573 0.3229; 0.0652 0.6607 0.0667; 0.1188 0.3922 0.8745; 0.1345 0.3920 0.6249; 0.1195 0.3921 0.3746; 0.1344 0.3992 0.1267; 0.1732 0.1490 0.8322; 0.0658 0.1596 0.5668; 0.1850 0.1586 0.3222; 0.0686 0.1711 0.0787"}}, "notes_on_the_results": {"doubts": ["In r²SCAN the tetragonal cell has distorted with the cell's own period, and only 13% of the Hf and Zr that could have eight bonds keep them. That can halve its permittivity. The other methods are in a less distorted form.", "The methods disagree widely on the tetragonal phase's mean static permittivity: from 23.5 to 48.5."]}, "run_times": ["one phase's search with PET-MAD, and its r²SCAN+rVV10 relaxations in our DFT code, 6 runs (96 atoms): 202 to 366 s each on 4 vCPUs (AMD EPYC).", "one phase's r²SCAN+rVV10 relaxations in our DFT code as a clamped film, with starts and steps from PET-MAD, 3 runs (96 atoms): 128 to 493 s each on 8 vCPUs (AMD EPYC, Intel Xeon).", "r²SCAN+rVV10 relaxations and responses to fields and strains, for 2 phases, in our DFT code (96 atoms): 4,124 s on 16 vCPUs (AMD EPYC 9755).", "the phases relaxed again in r²SCAN, in our DFT code, with steps from PET-MAD (96 atoms): 218 s on 8 vCPUs (AMD EPYC).", "r²SCAN relaxations and responses to fields and strains, for 2 phases, in our DFT code (96 atoms): 1,247 s on 16 vCPUs (AMD EPYC).", "the phases relaxed again in PBEsol, in our DFT code, with steps from PET-MAD (96 atoms): 137 s on 8 vCPUs (Intel Xeon).", "PBEsol relaxations and responses to fields and strains, for 2 phases, in our DFT code (96 atoms): 982 s on 16 vCPUs (AMD EPYC).", "the phases relaxed again in LDA, in our DFT code, with steps from PET-MAD (96 atoms): 129 s on 8 vCPUs (AMD EPYC).", "LDA relaxations and responses to fields and strains, for 2 phases, in our DFT code (96 atoms): 634 s on 16 vCPUs (AMD EPYC).", "HSE06 single points in our DFT code, with a search for lower electronic states (96 atoms): 1,358 s on 16 vCPUs (Intel Xeon)."]}